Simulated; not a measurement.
{"formula": "H4B2O4", "space_group": "P2_1/c", "property": "a calculation that gave no result", "of": "relaxed structure and ground state", "method": {"name": "AM05", "program": "VASP 6.6.1", "in_general": "The crystal is relaxed with density functional theory in VASP, a plane-wave PAW code, using AM05, a GGA functional, with spin. DFT starts from a learned potential's guess (PET-MAD or PET-OMat) where that lies near the starting structure, and from the starting structure too where the guess goes far. A few collinear magnetic orders are tried wherever a moment survives, and the relaxation keeps the starting symmetry unless such an order lowers it. All this is at 0 K, for perfectly ordered crystals, without zero-point energy, spin–orbit coupling, a Hubbard U or long-range dispersion forces. VASP gives the energies, forces and stresses, and our own optimiser moves the atoms and the cell, with the stress corrected for the finite cutoff."}, "notes": ["Its times may leave out other runs that it had begun."], "structure": {"relaxed_in": null, "starting_structure": "a measured one from the Crystallography Open Database", "before_relaxation": {"space_group": "P2_1/c", "cell": {"a": 7.409, "b": 7.666, "c": 7.042, "beta": 116.04}, "sites": [["H", "4e", 0.048, 0.211, 0.042], ["H", "4e", 0.208, 0.546, 0.708], ["H", "4e", 0.328, 0.605, 0.334], ["H", "4e", 0.392, 0.176, 0.901], ["B", "4e", 0.08, 0.5763, 0.0839], ["B", "4e", 0.4235, 0.0816, 0.4243], ["O", "4e", 0.0537, 0.7468, 0.5591], ["O", "4e", 0.2462, 0.0551, 0.2479], ["O", "4e", 0.2498, 0.5226, 0.2543], ["O", "4e", 0.4758, 0.2485, 0.9797]]}}, "notes_on_the_results": {"notes": ["The electrons did not reach self-consistency."]}, "run_times": {"this_calculation": ["The learned potential PET-MAD, first guess at the structure, which DFT may not use (40 atoms): 18 s on 4 vCPUs (AMD EPYC).", "VASP, AM05 single point, 2 runs (40 atoms, 16 k-points, spin-polarised, light settings): 46 to 58 s each on 32 vCPUs.", "The learned potential PET-OMat, finite-difference Hessian to precondition DFT's relaxation, 5 runs (40 atoms): 11 to 24 s each on 4 vCPUs, summing to 86 s.", "VASP, AM05 relaxation, unconverged, 3 runs (40 atoms, 26 steps): from 21 min (16 k-points) to 3.7 h (12 k-points) on 32 vCPUs (AMD EPYC), summing to 4.4 h.", "VASP, AM05 relaxation, with its SCF unconverged, 4 runs (40 atoms): from 23 min (12 k-points) to 2.1 h (6 k-points) on 32 vCPUs, summing to 3.8 h.", "VASP, check of an input that wasn't run, unfinished, 2 runs: 1 to 2 s each on 32 vCPUs.", "Together these used 264 vCPU-hours."]}}